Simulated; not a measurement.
{"formula": "Co2Al9", "space_group": "P2_1/c", "property": "phonon spectrum", "method": {"name": "harmonic phonons by finite displacements in r²SCAN", "program": "The DFT code for the forces and phonopy 4.13 for the interpolation, with our own scripts for the force constants and sums", "known_error": "In our tests on crystals that r²SCAN makes metals without moments, the entropy at 298 K was typically 2% from the measured one and at worst 13% too low (13 crystals), the highest optical frequency at Γ, without any longitudinal shift, typically 4% and at worst 14% (14), and the zone's boundary wasn't tested."}, "notes": ["The force constants are from frozen waves at 8 distinct wavevectors, on a superlattice that is at least 12 Å across.", "The electrons are smeared by 0.15 eV, which weakens any anomaly that comes from the Fermi surface.", "The sums over the modes are given whether or not the crystal survives to each temperature, and leave out anharmonicity, thermal expansion and the electrons' part.", "The k-points can move a metal's low modes far: in our tests a denser mesh raised one by half in one metal, and made a large imaginary one real in another.", "An instability that the Fermi surface causes between the calculated wavevectors could be missed, as could a weak one to a uniform strain.", "The Debye temperature is that of a Debye spectrum with the same mean frequency, and can lie far from the usual one, which rests on the sound waves.", "The dispersion's lines are in the reciprocal axes of the conventional cell, and run from Γ up to the wave that doubles the primitive cell. A point with * is interpolated, which is least sure for the lowest branches, and can make a real mode imaginary.", "Wavevectors q are in the reciprocal axes of the conventional cell."], "structure": {"cell": {"a": 6.144, "b": 6.234, "c": 8.473, "beta": 95.11}, "sites": [["Co", "4e", 0.2636, 0.1179, 0.8335], ["Al", "2a", 0, 0, 0], ["Al", "4e", 0.0874, 0.71, 0.2296], ["Al", "4e", 0.216, 0.1141, 0.5435], ["Al", "4e", 0.3905, 0.6915, 0.4972], ["Al", "4e", 0.4068, 0.0362, 0.267]], "relaxed_in": "r²SCAN", "starting_structure": "a calculated one from the Materials Project"}, "values": {"has_imaginary_modes": false, "highest_frequency_cm-1": 456, "optical_frequencies_at_gamma_cm-1": [95, 124, 125, 130, 146, 152, 156, 158, 165, 170, 173, 182, 190, 193, 197, 198, 204, 204, 206, 219, 220, 224, 225, 226, 227, 233, 237, 242, 245, 252, 254, 254, 256, 259, 260, 269, 274, 280, 282, 295, 297, 299, 299, 304, 305, 306, 316, 325, 333, 335, 336, 352, 353, 359, 363, 373, 375, 383, 388, 396, 401, 431, 456], "frequencies_at_zone_boundary_cm-1": {"q = (0, 0, 1/2)": [78, 78, 88, 88, 124, 124, 141, 141, 151, 151, 162, 162, 166, 166, 175, 175, 193, 193, 196, 196, 212, 212, 223, 223, 227, 227, 228, 228, 237, 237, 242, 242, 246, 246, 256, 256, 264, 264, 265, 265, 281, 281, 287, 287, 304, 304, 310, 310, 320, 320, 327, 327, 338, 338, 348, 348, 359, 359, 373, 373, 386, 386, 399, 399, 446, 446], "q = (1/2, 0, 0)": [86, 106, 108, 110, 127, 140, 145, 150, 152, 161, 162, 173, 176, 177, 182, 182, 187, 188, 194, 196, 201, 202, 208, 209, 211, 220, 223, 232, 235, 240, 245, 246, 248, 248, 255, 259, 263, 268, 272, 274, 277, 282, 284, 285, 298, 301, 310, 312, 320, 321, 321, 329, 335, 341, 346, 353, 366, 366, 367, 379, 381, 383, 388, 404, 424, 456], "q = (1/2, 1/2, 1/2)": [97, 97, 136, 136, 139, 139, 146, 146, 153, 153, 162, 162, 164, 164, 176, 176, 181, 181, 205, 205, 206, 206, 215, 215, 221, 221, 230, 230, 235, 235, 239, 239, 256, 256, 261, 261, 264, 264, 282, 282, 282, 282, 287, 287, 305, 305, 315, 315, 321, 321, 330, 330, 336, 336, 345, 345, 359, 359, 364, 364, 388, 388, 394, 394, 443, 443], "q = (0, 1/2, 0)": [101, 101, 108, 108, 118, 118, 142, 142, 160, 160, 168, 168, 174, 174, 184, 184, 189, 189, 198, 198, 200, 200, 206, 206, 212, 212, 230, 230, 232, 232, 240, 240, 254, 254, 258, 258, 272, 272, 276, 276, 286, 286, 291, 291, 301, 301, 315, 315, 318, 318, 329, 329, 333, 333, 346, 346, 353, 353, 381, 381, 385, 385, 392, 392, 448, 448], "q = (0, 1/2, 1/2)": [102, 102, 115, 115, 122, 122, 131, 131, 162, 162, 166, 166, 167, 167, 184, 184, 191, 191, 198, 198, 204, 204, 206, 206, 218, 218, 228, 228, 240, 240, 242, 242, 257, 257, 258, 258, 266, 266, 277, 277, 278, 278, 287, 287, 298, 298, 309, 309, 322, 322, 323, 323, 343, 343, 347, 347, 360, 360, 380, 380, 380, 380, 387, 387, 451, 451], "q = (1/2, 1/2, 0)": [103, 103, 125, 125, 136, 136, 147, 147, 150, 150, 167, 167, 177, 177, 181, 181, 184, 184, 204, 204, 210, 210, 211, 211, 218, 218, 225, 225, 229, 229, 238, 238, 247, 247, 257, 257, 264, 264, 283, 283, 288, 288, 291, 291, 303, 303, 316, 316, 320, 320, 332, 332, 339, 339, 343, 343, 352, 352, 369, 369, 385, 385, 397, 397, 441, 441], "q = (1/2, 0, 1/2)": [108, 108, 119, 119, 136, 136, 141, 141, 146, 146, 167, 167, 172, 172, 186, 186, 196, 196, 199, 199, 205, 205, 206, 206, 214, 214, 225, 225, 237, 237, 238, 238, 250, 250, 253, 253, 260, 260, 273, 273, 278, 278, 290, 290, 296, 296, 318, 318, 321, 321, 325, 325, 339, 339, 350, 350, 359, 359, 376, 376, 386, 386, 394, 394, 442, 442]}, "dispersion_cm-1": {"(ζ, 0, 0)": {"ζ = 0": [0, 0, 0, 95, 124, 125, 130, 146, 152, 156, 158, 165, 170, 173, 182, 190, 193, 197, 198, 204, 204, 206, 219, 220, 224, 225, 226, 227, 233, 237, 242, 245, 252, 254, 254, 256, 259, 260, 269, 274, 280, 282, 295, 297, 299, 299, 304, 305, 306, 316, 325, 333, 335, 336, 352, 353, 359, 363, 373, 375, 383, 388, 396, 401, 431, 456], "ζ = 1/4*": [59, 61, 94, 102, 127, 132, 137, 152, 153, 157, 157, 163, 166, 175, 178, 182, 191, 193, 200, 201, 205, 207, 208, 211, 224, 227, 229, 233, 234, 238, 241, 243, 249, 251, 254, 257, 260, 261, 269, 276, 280, 281, 288, 290, 300, 302, 308, 308, 313, 321, 321, 329, 335, 339, 349, 354, 362, 365, 369, 380, 381, 387, 389, 403, 427, 456], "ζ = 1/2": [86, 106, 108, 110, 127, 140, 145, 150, 152, 161, 162, 173, 176, 177, 182, 182, 187, 188, 194, 196, 201, 202, 208, 209, 211, 220, 223, 232, 235, 240, 245, 246, 248, 248, 255, 259, 263, 268, 272, 274, 277, 282, 284, 285, 298, 301, 310, 312, 320, 321, 321, 329, 335, 341, 346, 353, 366, 366, 367, 379, 381, 383, 388, 404, 424, 456]}, "(0, ζ, 0)": {"ζ = 0": [0, 0, 0, 95, 124, 125, 130, 146, 152, 156, 158, 165, 170, 173, 182, 190, 193, 197, 198, 204, 204, 206, 219, 220, 224, 225, 226, 227, 233, 237, 242, 245, 252, 254, 254, 256, 259, 260, 269, 274, 280, 282, 295, 297, 299, 299, 304, 305, 306, 316, 325, 333, 335, 336, 352, 353, 359, 363, 373, 375, 383, 388, 396, 401, 431, 456], "ζ = 1/4*": [58, 63, 95, 103, 120, 124, 129, 145, 158, 164, 164, 164, 167, 173, 176, 182, 191, 193, 199, 200, 205, 206, 214, 214, 219, 222, 224, 229, 230, 236, 241, 249, 251, 255, 257, 260, 265, 268, 274, 277, 279, 288, 289, 292, 297, 302, 304, 311, 312, 317, 330, 330, 332, 340, 348, 350, 353, 362, 374, 378, 384, 388, 391, 400, 437, 455], "ζ = 1/2": [101, 101, 108, 108, 118, 118, 142, 142, 160, 160, 168, 168, 174, 174, 184, 184, 189, 189, 198, 198, 200, 200, 206, 206, 212, 212, 230, 230, 232, 232, 240, 240, 254, 254, 258, 258, 272, 272, 276, 276, 286, 286, 291, 291, 301, 301, 315, 315, 318, 318, 329, 329, 333, 333, 346, 346, 353, 353, 381, 381, 385, 385, 392, 392, 448, 448]}, "(0, 0, ζ)": {"ζ = 0": [0, 0, 0, 95, 124, 125, 130, 146, 152, 156, 158, 165, 170, 173, 182, 190, 193, 197, 198, 204, 204, 206, 219, 220, 224, 225, 226, 227, 233, 237, 242, 245, 252, 254, 254, 256, 259, 260, 269, 274, 280, 282, 295, 297, 299, 299, 304, 305, 306, 316, 325, 333, 335, 336, 352, 353, 359, 363, 373, 375, 383, 388, 396, 401, 431, 456], "ζ = 1/4*": [41, 48, 76, 105, 108, 115, 135, 146, 151, 157, 162, 163, 167, 172, 183, 184, 192, 194, 201, 204, 208, 213, 215, 219, 221, 221, 230, 230, 235, 236, 241, 246, 247, 247, 255, 256, 262, 263, 267, 271, 276, 286, 290, 293, 301, 305, 305, 310, 311, 316, 327, 332, 335, 337, 350, 351, 359, 365, 365, 377, 382, 392, 393, 402, 436, 454], "ζ = 1/2": [78, 78, 88, 88, 124, 124, 141, 141, 151, 151, 162, 162, 166, 166, 175, 175, 193, 193, 196, 196, 212, 212, 223, 223, 227, 227, 228, 228, 237, 237, 242, 242, 246, 246, 256, 256, 264, 264, 265, 265, 281, 281, 287, 287, 304, 304, 310, 310, 320, 320, 327, 327, 338, 338, 348, 348, 359, 359, 373, 373, 386, 386, 399, 399, 446, 446]}}, "density_of_states": {"bin_width_cm-1": 25, "percent_of_modes": [0, 0, 0, 2, 4, 5, 9, 9, 10, 10, 9, 9, 8, 8, 5, 7, 1, 2, 1]}, "mean_frequency_cm-1": 254, "mean_frequency_by_element_cm-1": {"Co": 233, "Al": 259}, "debye_temperature_of_the_mean_frequency_K": 488, "widest_gap_cm-1": 20, "branch_groups": [{"branches": 64, "range_cm-1": [0, 404], "kinetic_energy_percent": {"Al": 81, "Co": 19}}, {"branches": 2, "range_cm-1": [424, 456], "kinetic_energy_percent": {"Al": 94}}], "zero_point_energy_meV_per_atom": 47.3, "vibrational_free_energy_meV_per_atom": {"50 K": 47, "100 K": 46, "200 K": 35, "298 K": 16, "600 K": -85, "1000 K": -276}, "vibrational_entropy_J_per_K_mol_atoms": {"50 K": 0.8, "100 K": 4.9, "200 K": 15.0, "298 K": 23.2, "600 K": 39.4, "1000 K": 51.9}, "isochoric_heat_capacity_J_per_K_mol_atoms": {"50 K": 2.5, "100 K": 10.0, "200 K": 18.8, "298 K": 21.8, "600 K": 24.1, "1000 K": 24.6}, "isochoric_specific_heat_at_298_K_J_per_g_K": 0.665, "mean_on_site_force_constant_N_per_m": {"Co": 205, "Al": 120}, "rms_displacement_along_one_axis_at_298_K_Å": {"Co": 0.061, "Al": 0.084}, "rms_displacement_along_one_axis_at_0_K_Å": {"Co": 0.037, "Al": 0.053}, "rms_displacement_by_axis_at_298_K_Å": {"Co": {"a": 0.06, "b": 0.06, "c": 0.061}, "Al": {"a": 0.085, "b": 0.084, "c": 0.083}}}, "ground_state": {"method": "r²SCAN", "program": "dft", "energy_above_hull_meV_per_atom": 0, "magnetic_order": "none"}, "notes_on_the_results": {"notes": ["The zone's boundary is listed only where a wave doubles the cell. The softest mode there has 72% of its kinetic energy on Al and 28% on Co, and moves the atoms mostly along a. Al moves furthest."]}, "run_times": {"this_property": ["r²SCAN single point, 159 runs: from 18 s (22 atoms, 288 k-points) to 2.9 min (44 atoms, 144 k-points) on 16 vCPUs (AMD EPYC), summing to 4.4 h.", "phonopy, phonon spectrum and thermal properties from given force constants (22 atoms): 3 s on 4 vCPUs (Intel Xeon).", "phonopy, phonon density of states from given force constants (22 atoms): 2 s on 4 vCPUs (Intel Xeon).", "phonopy, phonon dispersion from given force constants (22 atoms): 2 s on 4 vCPUs (Intel Xeon).", "Together these used 70 vCPU-hours."]}}